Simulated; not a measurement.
{"conductor": "RuAl (CsCl type)", "boundary": "Σ3 (112)[1-10] symmetric tilt boundary", "disorientation_deg": 60.0, "guest": "S in place of Ru", "series": ["The resistance that guests add to the Σ3 (112)[1-10] symmetric tilt boundary of RuAl (CsCl type)", "The resistance that S adds to conductors' grain boundaries"], "method": "Landauer transmission at zero bias between two semi-infinite perfect crystals, from plane-wave PAW DFT in our DFT code, in r²SCAN, PBEsol and LAK (the meta-GGA of Lebeda, Aschebrock and Kümmel), all on one structure. The junction's potential comes from a slab of 78 atoms, with about 15 Å or more of each crystal, k-points that span 38 Å or more, a Gaussian smearing of 0.1 eV and no search for lower electronic states. Each crystal's potential comes from a bulk run of its own. The plane waves fade out smoothly around 450 eV in r²SCAN, 360 eV in PBEsol and 570 eV in LAK. The conductance per area, G, is averaged over the electrons' energies at 300 K, with the atoms at rest, and is summed over 780 inequivalent k-points in r²SCAN, which the program refined. With G₁ and G₂ the perfect crystals' ballistic conductances, the specific resistance is 1/G − (1/G₁ + 1/G₂)/2, a formula that takes the arriving electrons' directions to be randomised. 1 fΩ m² is 10⁻¹⁵ Ω m². Those sizes and methods are of the cell with 4.59 guests per nm². The clean boundary has the same cutoffs, in its own repeat.", "structure_found_by": "The clean boundary is flat, ordered and at 0 K. 1,492 trials on interatomic potentials, ranked by the learned potential PET-MAD, proposed its forms, at the crystal's own composition. r²SCAN relaxed the best in a periodic bicrystal, whose boundaries are about 14 Å apart, and this is the lowest that ended soundly, or the simplest that ties with it. It was then set between two perfect crystals at r²SCAN's lattice, which were held at the offset of that bicrystal's grains, and r²SCAN relaxed the 18 Å between them again, in a slab with about 7 Å or more of each. At 1.15 guests per nm², a learned potential proposed the guest's sites, r²SCAN relaxed 5 of them, and the lowest sound one was taken. Each denser cell starts from that site in a smaller repeat, with no new search, so it needn't be the lowest form at its coverage, and whether it would form wasn't calculated. Every cell was relaxed as a bicrystal with guests at one of its two boundaries, whose grains could part and slide, and then between perfect crystals as the clean one was. The guests are an ordered array, and not a random one. The dilute guest had no moment over 0.1 μB, so no cell has spin.", "tests": "On 15 ordered grain boundaries in 11 conductors, 25 Å of each crystal in the slab changed the resistance by at most 0.5%. Relaxing a region about 10 Å thicker around each of those boundaries changed its resistance by at most 2%. As a second code, SIESTA with TBtrans repeated 200 of our smaller ordered boundaries in PBEsol, on the same structures and by the same formula. Of those, 95 had a guest, and 183 were drawn at random. It gave no result on 2 more. Our DFT code's whole resistance differed from SIESTA's by a median 1.3%, and by at most 20%. In seven null tests, in which the guest was the host's own atom in a shaken supercell, the resistance came within 1.5% of the clean boundary's, and our margin for a real change is twice that. Without the refined run, what the guests add in the main method moved by a median 0.2% of the clean boundary's resistance, and by at most 3%, in 51 cells of 19 cases. A null test at copper's coherent twin was then 3.6% off, so without that run the margin is 7% at a boundary that reflects under a tenth.", "lab_check": "We found no usable measurement of what a known amount of an impurity adds to a boundary's resistance. On elemental metals' clean boundaries this method missed its lab check, as in earlier studies, since real polycrystals resisted up to several times as much.", "the_dilute_site": {"about": "In r²SCAN, PBEsol and RPBE, on r²SCAN's structures, scaled to each method's lattice, at a fixed length and at 0 K. A negative energy favours the boundary over the guest's lowest such site in the bulk. In 20 tests, twice the area moved such an energy by about 0.04 eV on average (3 to 6% of the mean size), and by 0.2 eV at most. The lab check above isn't of these energies.", "sort": "in place of Ru", "distance_from_the_boundary's_plane_A": 1.12}, "by_coverage": [{"guests_per_nm2": 1.15, "guests'_spacing_along_their_rows_and_between_those_A": [9.9, 8.8], "doubts": ["Some of these results are doubtful; see the notes after them."], "results": {"r²SCAN": {"specific_resistance_fOhm_m2": 0.918, "conductance_per_fOhm_m2": 0.6049, "perfect_crystal's_ballistic_conductance_per_fOhm_m2": 1.36, "percent_of_channels_reflected": 55.6, "program's_estimate_of_the_k_sum's_error_in_the_conductance_percent": 0.8}, "PBEsol": {"specific_resistance_fOhm_m2": 0.87, "conductance_per_fOhm_m2": 0.6237, "perfect_crystal's_ballistic_conductance_per_fOhm_m2": 1.36, "percent_of_channels_reflected": 54.3, "program's_estimate_of_the_k_sum's_error_in_the_conductance_percent": 0.8}, "LAK": {"specific_resistance_fOhm_m2": 0.975, "conductance_per_fOhm_m2": 0.5855, "perfect_crystal's_ballistic_conductance_per_fOhm_m2": 1.36, "percent_of_channels_reflected": 57.1, "program's_estimate_of_the_k_sum's_error_in_the_conductance_percent": 0.6}}, "clean_boundary's_specific_resistance_fOhm_m2": {"r²SCAN": 0.655, "PBEsol": 0.622, "LAK": 0.697}, "added_resistance_fOhm_m2": {"r²SCAN": 0.263, "PBEsol": 0.248, "LAK": 0.278}, "added_as_percent_of_the_clean": {"r²SCAN": 40, "PBEsol": 40, "LAK": 40}, "agreement": "All 3 methods with a value have it raise the resistance, by 40%.", "in_r²SCAN": {"guest's_neighbours_within_1.25_times_its_shortest_bonds_A": {"Ru": [2.34, 2.44, 2.53], "Al": [2.42, 2.46, 2.68, 2.78, 2.92]}, "widening_over_the_clean_boundary_A": 0.02, "grains'_slide_from_the_start_A": 0.05, "largest_change_in_a_distance_under_3.5_A_from_the_start_A": 0.02, "guest's_Bader_charge_e": -1.15}, "notes_on_the_results": {"doubts": ["In r²SCAN and PBEsol and LAK this cell or the clean one lacks the second, refined self-consistent run, so their difference is less sure."]}}, {"guests_per_nm2": 2.29, "guests'_spacing_along_their_rows_and_between_those_A": [6.7, 6.5], "doubts": ["Some of these results are doubtful; see the notes after them."], "results": {"r²SCAN": {"specific_resistance_fOhm_m2": 1.24, "conductance_per_fOhm_m2": 0.5061, "perfect_crystal's_ballistic_conductance_per_fOhm_m2": 1.37, "percent_of_channels_reflected": 63.0, "program's_estimate_of_the_k_sum's_error_in_the_conductance_percent": 0.7}, "PBEsol": {"specific_resistance_fOhm_m2": 1.18, "conductance_per_fOhm_m2": 0.5246, "perfect_crystal's_ballistic_conductance_per_fOhm_m2": 1.37, "percent_of_channels_reflected": 61.6, "program's_estimate_of_the_k_sum's_error_in_the_conductance_percent": 0.8}, "LAK": {"specific_resistance_fOhm_m2": 1.32, "conductance_per_fOhm_m2": 0.4873, "perfect_crystal's_ballistic_conductance_per_fOhm_m2": 1.37, "percent_of_channels_reflected": 64.3, "program's_estimate_of_the_k_sum's_error_in_the_conductance_percent": 0.7}}, "clean_boundary's_specific_resistance_fOhm_m2": {"r²SCAN": 0.655, "PBEsol": 0.622, "LAK": 0.697}, "added_resistance_fOhm_m2": {"r²SCAN": 0.589, "PBEsol": 0.553, "LAK": 0.623}, "added_as_percent_of_the_clean": {"r²SCAN": 90, "PBEsol": 89, "LAK": 89}, "agreement": "All 3 methods with a value have it raise the resistance, by 89% to 90%.", "in_r²SCAN": {"guest's_neighbours_within_1.25_times_its_shortest_bonds_A": {"Ru": [2.33, 2.45, 2.55], "Al": [2.43, 2.45, 2.68, 2.75, 2.91]}, "widening_over_the_clean_boundary_A": 0.03, "grains'_slide_from_the_start_A": 0.12, "largest_change_in_a_distance_under_3.5_A_from_the_start_A": 0.29, "guest's_Bader_charge_e": -1.16}, "notes_on_the_results": {"doubts": ["In r²SCAN and PBEsol and LAK this cell or the clean one lacks the second, refined self-consistent run, so their difference is less sure."]}}, {"guests_per_nm2": 4.59, "guests'_spacing_along_their_rows_and_between_those_A": [4.2, 5.2], "doubts": ["Some of these results are doubtful; see the notes after them."], "results": {"r²SCAN": {"specific_resistance_fOhm_m2": 2.08, "conductance_per_fOhm_m2": 0.3551, "perfect_crystal's_ballistic_conductance_per_fOhm_m2": 1.37, "percent_of_channels_reflected": 74.0, "program's_estimate_of_the_k_sum's_error_in_the_conductance_percent": 0.8}, "PBEsol": {"specific_resistance_fOhm_m2": 1.9, "conductance_per_fOhm_m2": 0.3806, "perfect_crystal's_ballistic_conductance_per_fOhm_m2": 1.37, "percent_of_channels_reflected": 72.2, "program's_estimate_of_the_k_sum's_error_in_the_conductance_percent": 0.8}, "LAK": {"specific_resistance_fOhm_m2": 2.27, "conductance_per_fOhm_m2": 0.3327, "perfect_crystal's_ballistic_conductance_per_fOhm_m2": 1.36, "percent_of_channels_reflected": 75.6, "program's_estimate_of_the_k_sum's_error_in_the_conductance_percent": 0.8}}, "clean_boundary's_specific_resistance_fOhm_m2": {"r²SCAN": 0.655, "PBEsol": 0.622, "LAK": 0.697}, "added_resistance_fOhm_m2": {"r²SCAN": 1.43, "PBEsol": 1.27, "LAK": 1.58}, "added_as_percent_of_the_clean": {"r²SCAN": 218, "PBEsol": 205, "LAK": 226}, "agreement": "All 3 methods with a value have it raise the resistance, by 205% to 226%.", "in_r²SCAN": {"guest's_neighbours_within_1.25_times_its_shortest_bonds_A": {"Ru": [2.32, 2.4, 2.44], "Al": [2.36, 2.46, 2.59, 2.85]}, "widening_over_the_clean_boundary_A": 0.15, "grains'_slide_from_the_start_A": 0.38, "largest_change_in_a_distance_under_3.5_A_from_the_start_A": 0.37, "guest's_Bader_charge_e": -1.26}, "notes_on_the_results": {"doubts": ["From its start at the searched site the grains slid by 0.4 Å, and neighbours' distances changed by up to 0.4 Å. So the boundary has changed its form, and the added resistance includes that.", "In r²SCAN and PBEsol and LAK this cell or the clean one lacks the second, refined self-consistent run, so their difference is less sure."]}}], "the_boundary": {"about": "In r²SCAN, for the clean boundary in the periodic bicrystal. A bond joins unlike atoms within 3.23 Å. An atom is disturbed if its neighbours lie, as a root mean square, over a tenth of the shortest bond from their places in either grain.", "lattice_constants_A": [2.983, 2.983, 2.983], "energy_J_m2": 0.633, "excess_volume_A3_per_A2": 0.14, "repeat's_area_A2": 21.8, "the_boundary's_plane_is": "a mirror", "disturbed_atoms_per_nm2": 27.5, "net_bonds_missing_per_nm2": 9.2, "shortest_distances_A": {"bicrystal": {"Al–Al": 2.72, "Al–Ru": 2.53, "Ru–Ru": 2.51}, "bulk": {"Al–Al": 2.98, "Al–Ru": 2.58, "Ru–Ru": 2.98}}}, "structure_at_4.59_guests_per_nm2": {"guest's_place_among_the_atoms_between_counted_from_0": 13, "repeat_in_the_plane_A": [[4.2186, 0.0, 0.0], [0.0, 5.1668, 0.0]], "lower_crystal": {"fills_the_heights_below_A": 4.319, "vectors_A": [[4.2186, 0.0, 0.0], [0.0, 5.1668, 0.0], [-2.1093, 1.7223, 1.2178]], "atoms_A": [["Ru", 3.155, 3.459, 3.71], ["Al", 3.155, 4.321, 6.145]]}, "atoms_between_A": [["Al", 1.045, 2.595, 4.928], ["Ru", 1.045, 0.012, 4.923], ["Al", 3.155, 4.327, 6.154], ["Ru", 3.156, 1.738, 6.144], ["Al", 1.043, 0.861, 7.351], ["Ru", 1.048, 3.46, 7.355], ["Al", 3.168, 2.626, 8.572], ["Ru", 3.143, 0.015, 8.63], ["Ru", 1.054, 1.787, 9.769], ["Al", 1.03, 4.334, 9.782], ["Al", 3.218, 0.954, 10.894], ["Ru", 3.129, 3.459, 11.232], ["Al", 1.074, 2.287, 12.199], ["S", 1.83, 5.004, 12.596], ["Ru", 3.267, 1.493, 13.581], ["Al", 3.526, 3.941, 13.839], ["Ru", 1.323, 4.971, 14.858], ["Al", 1.295, 2.361, 15.008], ["Ru", 3.424, 3.19, 16.155], ["Al", 3.43, 0.616, 16.161], ["Al", 1.315, 4.048, 17.365], ["Ru", 1.318, 1.449, 17.377], ["Al", 3.425, 2.308, 18.592], ["Ru", 3.424, 4.888, 18.596], ["Ru", 1.313, 3.177, 19.814], ["Al", 1.317, 0.595, 19.808], ["Al", 3.423, 4.047, 21.031], ["Ru", 3.426, 1.463, 21.032], ["Al", 1.315, 2.325, 22.251], ["Ru", 1.314, 4.91, 22.249]], "upper_crystal": {"fills_the_heights_above_A": 22.86, "vectors_A": [[-4.2186, 0.0, 0.0], [0.0, -5.1668, 0.0], [2.1093, -1.7223, 1.2178]], "atoms_A": [["Ru", 3.424, 1.466, 21.033], ["Al", 3.424, 0.604, 23.469]]}}, "run_times": ["r²SCAN relaxation between two leads, in our DFT code (54 atoms): 11 s on one H200.", "r²SCAN relaxation of a bicrystal and its third vector, in our DFT code, 2 runs (88 to 176 atoms): 49 to 68 s each on 32 vCPUs (AMD EPYC).", "r²SCAN relaxation of a bicrystal and its third vector, in our DFT code, 2 runs (88 to 176 atoms): 8 to 10 s each on one H200.", "r²SCAN relaxation between two leads, in our DFT code, 3 runs (54 to 216 atoms): 51 to 754 s each on 32 vCPUs (AMD EPYC, Intel Xeon).", "r²SCAN transmission in our DFT code (312 atoms): 199 s on one H100.", "PBEsol transmission in our DFT code (312 atoms): 206 s on one H100.", "LAK transmission in our DFT code (312 atoms): 316 s on one H100.", "r²SCAN transmission in our DFT code, 3 runs (78 to 156 atoms): 172 to 3,207 s each on 32 vCPUs (AMD EPYC, Intel Xeon).", "PBEsol transmission in our DFT code, 3 runs (78 to 156 atoms): 388 to 937 s each on 32 vCPUs (AMD EPYC, Intel Xeon).", "LAK transmission in our DFT code, 3 runs (78 to 156 atoms): 343 to 2,021 s each on 32 vCPUs (AMD EPYC, Intel Xeon).", "r²SCAN relaxation of a bicrystal and its third vector, in our DFT code, 2 runs (44 atoms): 29 to 75 s each on 16 vCPUs (AMD EPYC, Intel Xeon)."]}